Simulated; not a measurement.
{"material": "amorphous Hf₀.₉Ti₀.₁O₂ on SiGe", "family": "amorphous insulators on silicon, germanium and other cubic channels", "design": {"channel": "SiGe", "host": "Hf", "guest": "Ti", "share": 0.1, "nitrogen": 0}, "what": "one periodic stack of amorphous Hf₀.₉Ti₀.₁O₂ and SiGe(001), with two interfaces", "formula": "Hf35Ti4Ge44O94Si44", "method": "A stack is periodic, with two abrupt interfaces on SiGe(001), and has no native oxide, interlayer, hydrogen or fixed charge. The insulator has just enough extra anions to take the electrons of the faces' cut bonds. The channel is an unstrained, ordered cell of eight atoms, and not a random alloy. The insulator was melted and quenched between the faces by the learned potential PET-MAD, with every mass set to 25 u, under restraints that keep the channel whole, its back bonds free of anions, the anions apart and the film unpolarised. Then r²SCAN relaxed it for up to about eight steps at one k-point, with the channel's inner planes held, and lined up the two sides by the potentials at their atoms. The insulator's edges are medians over 6 cells of the glass alone, which PET-MAD quenched and r²SCAN relaxed. They are from PBE0 with 1/ε∞ of exact exchange, in one snapshot of PET-MAD's zero-point and 300 K vibrations. The channel's edges are HSE06's at r²SCAN's lattice, with the valence edge raised as spin–orbit coupling raises r²SCAN's. The code is our DFT code, but for the channel's lattice and spin–orbit shift and the glass's ε∞, which are VASP's.", "check_against_measurements": {"summary": "This method failed its check, against internal photoemission from one group on 12 channels and photoemission from seven groups on silicon. Between channels, a change in the insulator's conduction edge over the channel's valence edge was 0.68 eV off (root mean square), where 0.5 was allowed and predicting no change gives 0.70. A change of insulator was 0.69 eV off for electrons, against 0.64, and 0.87 for holes, against 0.92. Without silica, both were about twice as far off as predicting no change. Against internal photoemission, the conduction edges of insulators other than silica lay 0.5 eV too low on silicon, on average, and 0.5 eV too high on germanium. Barriers for holes were 0.7 eV too high on average, and Al₂O₃'s and HfO₂'s on silicon 0.9 to 2.3 eV too high. Nine of the alloy channels weren't compared, SiGe among them. The channel's gap, which the barrier for electrons subtracts, is unchecked, as are the density, the permittivity and the bonds.", "properties": {}}, "caveats": ["The potential feels no long-range field, and it sets where the ions near the interface end up, and so the interface's dipole. Melting eight pairs again in r²SCAN moved their mean barriers by up to 0.7 eV, and the standard errors leave that out.", "A stack has a gap if r²SCAN gives it over 0.3 eV at its one k-point. The others are averaged in, and the mean is unsound if they are the majority.", "By our own rule, a cell is partly crystallised if its cations' strongest Bragg peak is over half a perfect crystal's. Glassy ones have 0.15 to 0.4 of it, and some lie between.", "The hybrid's gaps of these glasses can miss those of real films by about 2 eV either way. Silica's is 9.9 eV against a measured 8.9 (Afanas'ev and Stesmans, 2000)."], "this_stack": {"electron_barrier_ev": 1.439, "hole_barrier_ev": 3.503, "r2scan_gap_at_one_k_point_ev": 0.794}, "mean_of_all_stacks": {"electron_barrier_ev": 1.867, "hole_barrier_ev": 3.077, "percent_with_a_gap": 100.0}, "partly_crystallised": false, "strongest_bragg_peak_of_the_cations": 0.4, "mean_atom_of_the_channel_faces": {"bonds_to_insulator_anions": 2.062, "bonds_to_insulator_cations": 0.062, "bonds_along_the_face": 0.0, "share_with_under_four_bonds": 0.0}, "largest_force_left_ev_angstrom": 0.094, "quench_ps": 13.8, "structure_from_learned_potential": {"lattice_angstrom": [[11.106, 0.0, 0.0], [0.0, 11.106, 0.0], [0.0, 0.0, 30.213]], "sites_fractional": [["Si", 0.0583, 0.0356, 0.4862], ["Ge", 0.2507, 0.2435, 0.4554], ["Si", 0.9817, 0.4627, 0.4633], ["Ge", 0.2619, 0.7755, 0.4609], ["Si", 0.4824, 0.9665, 0.4593], ["Ge", 0.7629, 0.2547, 0.452], ["Si", 0.5251, 0.4974, 0.4533], ["Ge", 0.722, 0.7237, 0.4587], ["Si", 0.1185, 0.3726, 0.4125], ["Ge", 0.3889, 0.1183, 0.4137], ["Si", 0.1083, 0.8902, 0.4215], ["Ge", 0.377, 0.621, 0.4164], ["Si", 0.6339, 0.3782, 0.4059], ["Ge", 0.8933, 0.1002, 0.4173], ["Si", 0.6127, 0.864, 0.4112], ["Ge", 0.8819, 0.6147, 0.4179], ["Si", 0.9979, 0.2427, 0.3683], ["Ge", 0.2434, 0.0001, 0.3702], ["Si", 0.0031, 0.7518, 0.3723], ["Ge", 0.244, 0.502, 0.369], ["Si", 0.5047, 0.2479, 0.3669], ["Ge", 0.7449, 0.9991, 0.3696], ["Si", 0.4956, 0.7418, 0.3664], ["Ge", 0.7565, 0.5079, 0.365], ["Si", 0.1223, 0.125, 0.3216], ["Ge", 0.3778, 0.375, 0.3216], ["Si", 0.1223, 0.625, 0.3216], ["Ge", 0.3778, 0.875, 0.3216], ["Si", 0.6223, 0.125, 0.3216], ["Ge", 0.8778, 0.375, 0.3216], ["Si", 0.6223, 0.625, 0.3216], ["Ge", 0.8778, 0.875, 0.3216], ["Si", 0.0027, 0.0, 0.2757], ["Ge", 0.2472, 0.25, 0.2757], ["Si", 0.0027, 0.5, 0.2757], ["Ge", 0.2472, 0.75, 0.2757], ["Si", 0.5027, 0.0, 0.2757], ["Ge", 0.7472, 0.25, 0.2757], ["Si", 0.5027, 0.5, 0.2757], ["Ge", 0.7472, 0.75, 0.2757], ["Si", 0.1223, 0.375, 0.2297], ["Ge", 0.3778, 0.125, 0.2297], ["Si", 0.1223, 0.875, 0.2297], ["Ge", 0.3778, 0.625, 0.2297], ["Si", 0.6223, 0.375, 0.2297], ["Ge", 0.8778, 0.125, 0.2297], ["Si", 0.6223, 0.875, 0.2297], ["Ge", 0.8778, 0.625, 0.2297], ["Si", 0.0027, 0.25, 0.1838], ["Ge", 0.2472, 0.0, 0.1838], ["Si", 0.0027, 0.75, 0.1838], ["Ge", 0.2472, 0.5, 0.1838], ["Si", 0.5027, 0.25, 0.1838], ["Ge", 0.7472, 0.0, 0.1838], ["Si", 0.5027, 0.75, 0.1838], ["Ge", 0.7472, 0.5, 0.1838], ["Si", 0.1223, 0.125, 0.1378], ["Ge", 0.3778, 0.375, 0.1378], ["Si", 0.1223, 0.625, 0.1378], ["Ge", 0.3778, 0.875, 0.1378], ["Si", 0.6223, 0.125, 0.1378], ["Ge", 0.8778, 0.375, 0.1378], ["Si", 0.6223, 0.625, 0.1378], ["Ge", 0.8778, 0.875, 0.1378], ["Si", 0.9985, 0.005, 0.0895], ["Ge", 0.2446, 0.2539, 0.0895], ["Si", 0.0092, 0.4978, 0.0924], ["Ge", 0.25, 0.7499, 0.0896], ["Si", 0.5086, 0.993, 0.0923], ["Ge", 0.7508, 0.2466, 0.0925], ["Si", 0.4972, 0.5044, 0.0915], ["Ge", 0.7486, 0.7543, 0.0919], ["Si", 0.1225, 0.3844, 0.0398], ["Ge", 0.3858, 0.1231, 0.0513], ["Si", 0.1136, 0.8718, 0.0455], ["Ge", 0.3937, 0.6372, 0.0399], ["Si", 0.619, 0.3716, 0.0512], ["Ge", 0.8844, 0.1417, 0.0403], ["Si", 0.6268, 0.873, 0.0421], ["Ge", 0.891, 0.6335, 0.0513], ["Si", 0.9641, 0.3063, 0.9921], ["Ge", 0.2519, 0.0002, 0.0086], ["Si", 0.0121, 0.7324, 0.9969], ["Ge", 0.2372, 0.5373, 0.9954], ["Si", 0.516, 0.235, 0.0053], ["Ge", 0.7302, 0.0294, 0.9974], ["Si", 0.5612, 0.7182, 0.991], ["Ge", 0.7537, 0.5041, 0.0149], ["O", 0.1007, 0.3299, 0.7776], ["Ti", 0.3838, 0.3956, 0.5326], ["O", 0.9558, 0.0942, 0.5203], ["O", 0.8457, 0.3983, 0.8331], ["O", 0.8938, 0.6341, 0.6712], ["O", 0.534, 0.7771, 0.9434], ["O", 0.7708, 0.3846, 0.5856], ["O", 0.0336, 0.8622, 0.6867], ["O", 0.5889, 0.0238, 0.7136], ["O", 0.6213, 0.4709, 0.803], ["O", 0.3453, 0.916, 0.9732], ["O", 0.3186, 0.5271, 0.5093], ["Hf", 0.9895, 0.7146, 0.7268], ["O", 0.702, 0.2191, 0.5065], ["O", 0.8358, 0.0767, 0.6806], ["O", 0.3012, 0.5111, 0.9433], ["O", 0.5938, 0.8228, 0.7863], ["Hf", 0.3765, 0.1439, 0.6187], ["O", 0.8569, 0.4055, 0.9852], ["Ti", 0.4408, 0.8537, 0.7735], ["Hf", 0.1207, 0.3541, 0.6165], ["O", 0.0531, 0.5329, 0.5011], ["O", 0.0577, 0.3882, 0.8646], ["Ti", 0.7834, 0.0146, 0.6305], ["O", 0.9926, 0.0729, 0.781], ["O", 0.1199, 0.7548, 0.7705], ["O", 0.0037, 0.2428, 0.5822], ["Hf", 0.1689, 0.158, 0.9152], ["Hf", 0.1776, 0.7602, 0.8384], ["Hf", 0.4138, 0.1248, 0.8484], ["O", 0.251, 0.4245, 0.5789], ["Hf", 0.8496, 0.2537, 0.5471], ["Hf", 0.8752, 0.5091, 0.6196], ["O", 0.3227, 0.4332, 0.7688], ["O", 0.0312, 0.1358, 0.8734], ["Hf", 0.9675, 0.0082, 0.7182], ["O", 0.736, 0.637, 0.6007], ["O", 0.1847, 0.9428, 0.6122], ["O", 0.164, 0.5608, 0.8188], ["O", 0.7211, 0.6655, 0.852], ["O", 0.4139, 0.0199, 0.7856], ["Hf", 0.0704, 0.0621, 0.5808], ["O", 0.4056, 0.848, 0.7161], ["O", 0.3144, 0.2228, 0.7266], ["O", 0.6085, 0.5998, 0.4803], ["O", 0.0335, 0.5155, 0.5894], ["O", 0.5335, 0.0034, 0.8791], ["Hf", 0.6928, 0.467, 0.7356], ["O", 0.3743, 0.8442, 0.6324], ["O", 0.8402, 0.8575, 0.8466], ["Hf", 0.2262, 0.8973, 0.6766], ["O", 0.205, 0.1851, 0.612], ["O", 0.5412, 0.7178, 0.6587], ["Hf", 0.5746, 0.3971, 0.6169], ["Hf", 0.7591, 0.7568, 0.7933], ["O", 0.7545, 0.133, 0.582], ["O", 0.5362, 0.3624, 0.7324], ["O", 0.2922, 0.2709, 0.5113], ["O", 0.8654, 0.547, 0.8965], ["O", 0.1257, 0.1433, 0.461], ["O", 0.0986, 0.9143, 0.8464], ["Hf", 0.7035, 0.4845, 0.8686], ["O", 0.4029, 0.0303, 0.5676], ["Hf", 0.4756, 0.14, 0.7356], ["O", 0.4889, 0.3853, 0.4844], ["Hf", 0.3674, 0.6605, 0.651], ["O", 0.0789, 0.5474, 0.7296], ["O", 0.3802, 0.0428, 0.6729], ["O", 0.5108, 0.2334, 0.8875], ["O", 0.432, 0.3081, 0.9722], ["O", 0.0206, 0.6917, 0.8683], ["O", 0.9261, 0.7753, 0.956], ["Hf", 0.6138, 0.6614, 0.5496], ["O", 0.9006, 0.6322, 0.7847], ["O", 0.8746, 0.857, 0.751], ["O", 0.0411, 0.192, 0.7101], ["Hf", 0.9067, 0.278, 0.8796], ["Ti", 0.477, 0.3895, 0.7951], ["Hf", 0.18, 0.5782, 0.5474], ["Hf", 0.863, 0.729, 0.8963], ["O", 0.9606, 0.384, 0.6544], ["O", 0.8841, 0.3596, 0.4846], ["O", 0.1456, 0.9826, 0.5268], ["O", 0.3365, 0.7365, 0.7943], ["O", 0.5046, 0.2255, 0.7972], ["O", 0.6671, 0.6166, 0.9834], ["O", 0.6117, 0.1467, 0.9772], ["Hf", 0.9767, 0.5335, 0.8359], ["O", 0.5359, 0.4959, 0.5639], ["O", 0.5916, 0.0228, 0.6154], ["O", 0.8064, 0.1237, 0.8589], ["O", 0.7428, 0.3058, 0.9056], ["O", 0.4718, 0.2675, 0.6585], ["O", 0.118, 0.6423, 0.9804], ["Hf", 0.1681, 0.1608, 0.7597], ["O", 0.3089, 0.7864, 0.8813], ["O", 0.7042, 0.6491, 0.7339], ["O", 0.5661, 0.4899, 0.9073], ["O", 0.2183, 0.7472, 0.5177], ["Hf", 0.6656, 0.134, 0.9034], ["O", 0.3734, 0.8863, 0.4823], ["Hf", 0.3193, 0.8551, 0.5651], ["O", 0.6853, 0.4812, 0.6661], ["Hf", 0.5861, 0.1059, 0.5529], ["O", 0.3018, 0.0464, 0.8939], ["O", 0.1694, 0.004, 0.7265], ["O", 0.569, 0.0144, 0.4981], ["Hf", 0.2408, 0.6141, 0.7529], ["O", 0.4302, 0.4853, 0.6404], ["O", 0.757, 0.0087, 0.9401], ["Hf", 0.0144, 0.3734, 0.7188], ["Hf", 0.4168, 0.3979, 0.9157], ["O", 0.1949, 0.3879, 0.6762], ["O", 0.2208, 0.7169, 0.6892], ["O", 0.2611, 0.6793, 0.5953], ["Hf", 0.7161, 0.6906, 0.6666], ["O", 0.3804, 0.5735, 0.7119], ["O", 0.1662, 0.1022, 0.9759], ["O", 0.7215, 0.8675, 0.6567], ["O", 0.4807, 0.7695, 0.5583], ["Hf", 0.215, 0.3761, 0.8309], ["Hf", 0.4136, 0.89, 0.9149], ["Hf", 0.3678, 0.3919, 0.6974], ["O", 0.0022, 0.2657, 0.942], ["O", 0.3932, 0.4247, 0.8461], ["Hf", 0.5295, 0.9124, 0.6654], ["O", 0.2575, 0.195, 0.8182], ["O", 0.9277, 0.9813, 0.6061], ["Hf", 0.9487, 0.0043, 0.838], ["O", 0.4972, 0.2564, 0.5749], ["O", 0.735, 0.7596, 0.5151], ["O", 0.8451, 0.3889, 0.7381], ["O", 0.2619, 0.2978, 0.8952]]}, "structure_after_r2scan": {"lattice_angstrom": [[11.106, 0.0, 0.0], [0.0, 11.106, 0.0], [0.0, 0.0, 30.213]], "sites_fractional": [["Si", 0.0863, 0.0083, 0.487], ["Ge", 0.2459, 0.2352, 0.4551], ["Si", 0.9823, 0.4606, 0.4619], ["Ge", 0.2734, 0.7672, 0.4587], ["Si", 0.4882, 0.9639, 0.458], ["Ge", 0.7686, 0.2489, 0.4508], ["Si", 0.5291, 0.494, 0.4518], ["Ge", 0.724, 0.7231, 0.4584], ["Si", 0.1178, 0.3663, 0.4123], ["Ge", 0.3914, 0.1183, 0.4144], ["Si", 0.1212, 0.8816, 0.4219], ["Ge", 0.3799, 0.6138, 0.4154], ["Si", 0.6386, 0.3733, 0.4058], ["Ge", 0.8971, 0.0921, 0.4174], ["Si", 0.6177, 0.862, 0.4103], ["Ge", 0.8815, 0.6135, 0.418], ["Si", 0.9944, 0.2397, 0.3678], ["Ge", 0.2461, 0.0, 0.3699], ["Si", 0.0031, 0.7519, 0.3724], ["Ge", 0.2422, 0.498, 0.3685], ["Si", 0.5046, 0.2479, 0.3666], ["Ge", 0.7454, 0.0008, 0.3683], ["Si", 0.4961, 0.7408, 0.3661], ["Ge", 0.7562, 0.5069, 0.3645], ["Si", 0.1223, 0.125, 0.3216], ["Ge", 0.3778, 0.375, 0.3216], ["Si", 0.1223, 0.625, 0.3216], ["Ge", 0.3778, 0.875, 0.3216], ["Si", 0.6223, 0.125, 0.3216], ["Ge", 0.8778, 0.375, 0.3216], ["Si", 0.6223, 0.625, 0.3216], ["Ge", 0.8778, 0.875, 0.3216], ["Si", 0.0027, 0.0, 0.2757], ["Ge", 0.2472, 0.25, 0.2757], ["Si", 0.0027, 0.5, 0.2757], ["Ge", 0.2472, 0.75, 0.2757], ["Si", 0.5027, 0.0, 0.2757], ["Ge", 0.7472, 0.25, 0.2757], ["Si", 0.5027, 0.5, 0.2757], ["Ge", 0.7472, 0.75, 0.2757], ["Si", 0.1223, 0.375, 0.2297], ["Ge", 0.3778, 0.125, 0.2297], ["Si", 0.1223, 0.875, 0.2297], ["Ge", 0.3778, 0.625, 0.2297], ["Si", 0.6223, 0.375, 0.2297], ["Ge", 0.8778, 0.125, 0.2297], ["Si", 0.6223, 0.875, 0.2297], ["Ge", 0.8778, 0.625, 0.2297], ["Si", 0.0027, 0.25, 0.1838], ["Ge", 0.2472, 0.0, 0.1838], ["Si", 0.0027, 0.75, 0.1838], ["Ge", 0.2472, 0.5, 0.1838], ["Si", 0.5027, 0.25, 0.1838], ["Ge", 0.7472, 0.0, 0.1838], ["Si", 0.5027, 0.75, 0.1838], ["Ge", 0.7472, 0.5, 0.1838], ["Si", 0.1223, 0.125, 0.1378], ["Ge", 0.3778, 0.375, 0.1378], ["Si", 0.1223, 0.625, 0.1378], ["Ge", 0.3778, 0.875, 0.1378], ["Si", 0.6223, 0.125, 0.1378], ["Ge", 0.8778, 0.375, 0.1378], ["Si", 0.6223, 0.625, 0.1378], ["Ge", 0.8778, 0.875, 0.1378], ["Si", 0.9966, 0.0057, 0.0898], ["Ge", 0.2427, 0.255, 0.0901], ["Si", 0.0066, 0.4995, 0.0925], ["Ge", 0.2496, 0.7496, 0.0896], ["Si", 0.5055, 0.9948, 0.0926], ["Ge", 0.7503, 0.2471, 0.0929], ["Si", 0.4953, 0.5049, 0.0918], ["Ge", 0.7469, 0.7561, 0.0923], ["Si", 0.1181, 0.3831, 0.0399], ["Ge", 0.3824, 0.1246, 0.0509], ["Si", 0.1106, 0.8714, 0.046], ["Ge", 0.3892, 0.6336, 0.0389], ["Si", 0.6178, 0.3721, 0.0521], ["Ge", 0.8806, 0.1404, 0.0396], ["Si", 0.6227, 0.873, 0.0422], ["Ge", 0.8868, 0.6343, 0.0509], ["Si", 0.9591, 0.306, 0.9934], ["Ge", 0.2478, 0.9997, 0.0098], ["Si", 0.01, 0.7323, 0.9975], ["Ge", 0.2305, 0.5335, 0.9957], ["Si", 0.514, 0.2383, 0.0063], ["Ge", 0.7251, 0.0286, 0.9983], ["Si", 0.5551, 0.7189, 0.9921], ["Ge", 0.7496, 0.5042, 0.015], ["O", 0.0953, 0.3316, 0.775], ["Ti", 0.3827, 0.3916, 0.5305], ["O", 0.9718, 0.0365, 0.5198], ["O", 0.8407, 0.3961, 0.8335], ["O", 0.8881, 0.636, 0.6707], ["O", 0.5242, 0.7758, 0.9443], ["O", 0.7636, 0.3942, 0.5857], ["O", 0.0276, 0.8594, 0.6871], ["O", 0.5776, 0.0299, 0.7152], ["O", 0.6162, 0.4703, 0.8027], ["O", 0.3352, 0.9129, 0.9731], ["O", 0.3133, 0.5196, 0.5062], ["Hf", 0.9837, 0.7139, 0.727], ["O", 0.7049, 0.216, 0.5058], ["O", 0.8215, 0.0798, 0.6835], ["O", 0.2874, 0.5025, 0.9425], ["O", 0.5886, 0.8213, 0.7846], ["Hf", 0.3703, 0.147, 0.6163], ["O", 0.8529, 0.4049, 0.9851], ["Ti", 0.434, 0.8564, 0.7748], ["Hf", 0.1138, 0.3487, 0.613], ["O", 0.0518, 0.532, 0.5], ["O", 0.0538, 0.3824, 0.864], ["Ti", 0.7775, 0.0185, 0.6322], ["O", 0.9853, 0.0732, 0.7796], ["O", 0.1158, 0.753, 0.7693], ["O", 0.9997, 0.2366, 0.5748], ["Hf", 0.1577, 0.1579, 0.9171], ["Hf", 0.171, 0.7581, 0.8373], ["Hf", 0.3967, 0.1316, 0.8538], ["O", 0.2466, 0.4208, 0.5775], ["Hf", 0.8374, 0.2683, 0.5484], ["Hf", 0.8747, 0.517, 0.6191], ["O", 0.3168, 0.431, 0.7682], ["O", 0.0227, 0.1293, 0.8746], ["Hf", 0.9598, 0.007, 0.717], ["O", 0.727, 0.6386, 0.6017], ["O", 0.1766, 0.9347, 0.6116], ["O", 0.1569, 0.558, 0.8177], ["O", 0.7168, 0.6639, 0.8516], ["O", 0.4085, 0.0213, 0.7903], ["Hf", 0.0659, 0.053, 0.5783], ["O", 0.3961, 0.8601, 0.7178], ["O", 0.3125, 0.2181, 0.7264], ["O", 0.6084, 0.5988, 0.4792], ["O", 0.0289, 0.5152, 0.5874], ["O", 0.5212, 0.007, 0.8816], ["Hf", 0.686, 0.4626, 0.7345], ["O", 0.371, 0.8424, 0.6321], ["O", 0.8359, 0.8559, 0.8468], ["Hf", 0.222, 0.8973, 0.6757], ["O", 0.1965, 0.1805, 0.6094], ["O", 0.5331, 0.7219, 0.6638], ["Hf", 0.568, 0.3983, 0.6159], ["Hf", 0.7538, 0.7547, 0.7934], ["O", 0.7539, 0.1383, 0.5828], ["O", 0.5289, 0.3521, 0.7334], ["O", 0.2946, 0.2652, 0.5104], ["O", 0.8598, 0.5465, 0.8962], ["O", 0.1236, 0.1369, 0.4663], ["O", 0.0916, 0.9122, 0.843], ["Hf", 0.6981, 0.4839, 0.8683], ["O", 0.406, 0.029, 0.568], ["Hf", 0.4709, 0.1434, 0.7422], ["O", 0.4908, 0.3845, 0.4839], ["Hf", 0.3623, 0.6606, 0.6497], ["O", 0.075, 0.5473, 0.7274], ["O", 0.3708, 0.042, 0.6682], ["O", 0.5042, 0.235, 0.8912], ["O", 0.4317, 0.3157, 0.9738], ["O", 0.016, 0.69, 0.8681], ["O", 0.9258, 0.7752, 0.9557], ["Hf", 0.6102, 0.6607, 0.5482], ["O", 0.8975, 0.6314, 0.7855], ["O", 0.8688, 0.8565, 0.7515], ["O", 0.0336, 0.1922, 0.708], ["Hf", 0.8986, 0.2743, 0.8802], ["Ti", 0.4705, 0.3924, 0.7959], ["Hf", 0.18, 0.5756, 0.5455], ["Hf", 0.8594, 0.7283, 0.8967], ["O", 0.9546, 0.3826, 0.6513], ["O", 0.8837, 0.3593, 0.4843], ["O", 0.1805, 0.975, 0.529], ["O", 0.3312, 0.7343, 0.7932], ["O", 0.4968, 0.2296, 0.8028], ["O", 0.6614, 0.6176, 0.9838], ["O", 0.6076, 0.1481, 0.978], ["Hf", 0.9717, 0.5308, 0.8363], ["O", 0.5309, 0.496, 0.5627], ["O", 0.5934, 0.0225, 0.6161], ["O", 0.7982, 0.1215, 0.8592], ["O", 0.7368, 0.3047, 0.906], ["O", 0.4639, 0.2721, 0.6552], ["O", 0.1149, 0.642, 0.9806], ["Hf", 0.1597, 0.1606, 0.7578], ["O", 0.3018, 0.7853, 0.88], ["O", 0.7022, 0.6437, 0.7346], ["O", 0.5596, 0.491, 0.9062], ["O", 0.2244, 0.7402, 0.5151], ["Hf", 0.6575, 0.1316, 0.9045], ["O", 0.3813, 0.88, 0.48], ["Hf", 0.3136, 0.8562, 0.5638], ["O", 0.6754, 0.4798, 0.6667], ["Hf", 0.5859, 0.1029, 0.5529], ["O", 0.2862, 0.0411, 0.8955], ["O", 0.162, 0.005, 0.7247], ["O", 0.571, 0.0118, 0.498], ["Hf", 0.237, 0.6126, 0.7519], ["O", 0.4255, 0.4873, 0.6393], ["O", 0.7511, 0.0082, 0.9408], ["Hf", 0.0092, 0.3736, 0.7161], ["Hf", 0.412, 0.3974, 0.916], ["O", 0.19, 0.3814, 0.6732], ["O", 0.2206, 0.7172, 0.6889], ["O", 0.2563, 0.6785, 0.5942], ["Hf", 0.7071, 0.6918, 0.6672], ["O", 0.3748, 0.569, 0.7108], ["O", 0.1614, 0.1026, 0.9772], ["O", 0.7164, 0.8685, 0.6589], ["O", 0.4784, 0.7676, 0.5581], ["Hf", 0.2083, 0.3731, 0.8293], ["Hf", 0.404, 0.8876, 0.9154], ["Hf", 0.3618, 0.3886, 0.6958], ["O", 0.9969, 0.2651, 0.9426], ["O", 0.3839, 0.4276, 0.846], ["Hf", 0.5225, 0.9169, 0.6663], ["O", 0.2466, 0.1929, 0.8163], ["O", 0.9255, 0.9866, 0.6112], ["Hf", 0.9422, 0.0037, 0.8366], ["O", 0.4981, 0.2553, 0.573], ["O", 0.7356, 0.7571, 0.5152], ["O", 0.8408, 0.3902, 0.7363], ["O", 0.2672, 0.2826, 0.8925]]}, "definitions": "The barrier for holes is the channel's valence edge less the insulator's, and that for electrons is the insulator's conduction edge less the channel's. By our own rule, the glass's valence edge passes over one filled level for every 20 anions, which in oxides usually puts it 0.2 to 0.7 eV under the highest, and with nitrogen can put it further. Its conduction edge passes over up to as many empty levels that are spread over fewer than ten atoms.", "run_times": ["r²SCAN and HSE06 on the channel's crystal in our DFT code (8 atoms): 40 s on 16 vCPUs (AMD EPYC).", "melt, quench and vibrations of the glass with PET-MAD, 6 runs (99 atoms): 1,401 to 1,451 s each on 4 vCPUs (AMD EPYC).", "r²SCAN relaxation of the glass in our DFT code, 6 runs (99 atoms): 182 to 562 s each on 16 vCPUs (AMD EPYC).", "levels of the glass in our DFT code, once with HSE06 and twice with dielectric-dependent PBE0, 6 runs (99 atoms): 435 to 839 s each on 16 vCPUs (AMD EPYC, Intel Xeon).", "melt and quench of the insulator on the channel with PET-MAD, 10 runs (221 atoms): 618 to 2,094 s each on 16 vCPUs (AMD EPYC, Intel Xeon).", "r²SCAN relaxation of the stack in our DFT code, 10 runs (221 atoms): 302 to 654 s each on 16 vCPUs (Intel Xeon)."]}